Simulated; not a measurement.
{"formula": "BaWF7", "space_group": "P2_1/c", "property": "orbital make-up of the electronic states", "method": {"name": "r²SCAN+U (U = 3 eV on W), with Löwdin's projections of the states", "program": "our DFT code", "known_error": "In our tests on eleven compounds of Cr to Ni, VASP's U, which acts on other orbitals than our DFT code's, gave the d states 1 to 9 points more of the valence edge, in one made the lowest empty state another band's, and moved the d states' centre up by up to 0.4 eV and the anion's p down by up to 0.6 in the five where those were compared, while another choice of orbitals often changes a share by 10 to 60% of itself."}, "notes": ["Our DFT code projects the states on free atoms' orbitals, made orthogonal by Löwdin's method, and our own script averages over energy, so counts and shares are approximate.", "A shell's centre is the mean energy of the middle 80% of its filled states, over all its element's atoms, and its marks are the means around their 10% and 90% points. Its count includes its share of the bonds, so a formally empty shell has one too.", "What a shell has below the lowest energy that is counted, as in the 2s bands of N, O and F, is left out, so its count can be short.", "Energies are from the valence-band top, and states are counted down to −12 eV, or −17 for Ba 5p. A shell may have gaps between its marks, so its centre is a mean and needn't be a level. Weight in a distant band can pull a mark far out, and the centre too.", "The U lowers the filled states of the shell that it acts on and raises the empty ones, so these figures depend on its size.", "The shares of the highest filled and the lowest empty state are means over any states that are degenerate with them. Those within 0.3 eV can differ, since a flatter band nearby can outweigh that state.", "The rest of the states lies in shells that aren't named, such as most elements' outer s, or in no orbital, as between the atoms. Most metals' empty p shells aren't projected on, so their neighbours' counts and shares take in part of that weight.", "The empty d shell of Ba is projected on for the shares, and not for the counts.", "The d shell of Ba is wide enough to take in part of the neighbours' states, so its weight in the filled states can be too high.", "These states are calculated without spin–orbit coupling, which would split Ba 5p and W 5d.", "The remaining notes are on the crystal's structure and ground state.", "The gap in r²SCAN+U may be too narrow, but a U on Mo or W can also open a gap in a crystal that is really a metal.", "The magnetic orders were compared without spin–orbit coupling, which is strong on W, and can change which is lowest.", "r²SCAN+U can choose the wrong magnetic order, or give one to a crystal that really has none.", "A U can give moments to a compound with one d electron that really has none, as it does the metal SrVO₃, and VO₂, whose ions really pair."], "caution": "The crystal's structure or ground state is in some doubt; see the notes after the results.", "values": {"filled_shells": {"Ba 5p": {"electrons_per_atom": 5.9, "centre_eV": -10.75, "lower_mark_eV": -10.9, "upper_mark_eV": -9.7}, "W 5d": {"electrons_per_atom": 2.9, "centre_eV": -5.74, "lower_mark_eV": -7.4, "upper_mark_eV": 0.0}, "F 2p": {"electrons_per_atom": 5.6, "centre_eV": -4.66, "lower_mark_eV": -6.9, "upper_mark_eV": -1.9}}, "shares_within_0.3_eV_of_the_valence_band_top_percent": {"W 5d": 58, "F 2p": 39, "Ba 5d": 1, "the rest": 2}, "shares_within_0.3_eV_of_the_conduction_band_bottom_percent": {"W 5d": 72, "F 2p": 24, "Ba 5d": 1, "the rest": 3}, "shares_of_the_highest_filled_state_percent": {"W 5d": 57, "F 2p": 40, "the rest": 2}, "shares_of_the_lowest_empty_state_percent": {"W 5d": 73, "F 2p": 23, "Ba 5d": 1, "the rest": 3}, "other_spins_edge_below_the_valence_band_top_eV": 1.31, "other_spins_edge_above_the_conduction_band_bottom_eV": 0.48, "top_and_bottom_have_opposite_spins": false}, "structure": {"cell": {"a": 5.453, "b": 9.917, "c": 10.248, "beta": 92.09}, "sites": [["Ba", "4e", 0.1938, 0.1718, 0.0079], ["W", "4e", 0.3316, 0.6034, 0.1854], ["F", "4e", 0.0535, 0.6953, 0.2434], ["F", "4e", 0.1084, 0.539, 0.6196], ["F", "4e", 0.179, 0.0566, 0.6248], ["F", "4e", 0.2686, 0.6976, 0.0225], ["F", "4e", 0.3802, 0.0328, 0.378], ["F", "4e", 0.3881, 0.541, 0.3627], ["F", "4e", 0.4679, 0.2447, 0.7612]], "relaxed_in": "r²SCAN+U (U = 3 eV on W)", "starting_structure": "a calculated one from the Materials Project"}, "ground_state": {"method": "r²SCAN+U", "program": "our DFT code", "energy_above_hull_meV_per_atom": 89, "magnetic_order": "ferromagnetic", "kind_of_order_is_decided_in_this_method": false}, "notes_on_the_results": {"notes": ["The highest energy at which Ba 5p holds most of the states is −10.53 eV, and the next band begins 2.90 eV above that.", "The remaining notes are on the crystal's structure and ground state.", "The crystal lies 89 meV per atom above another structure of this formula, one built by analogy with a form of SrTaF₇, in space group P2_1/m.", "The magnetic order is undecided, since the lowest states are too close to rank with confidence.", "The electrons with a U may settle in several states, and this is the lowest that a search found in this cell."]}, "run_times": {"this_property": ["Our DFT code, r²SCAN+U single point with density of states, 2 runs (36 atoms, 45 k-points, 360-point k-mesh for the density of states, spin-polarised): 7.7 to 14 min each on 16 vCPUs (AMD EPYC).", "Of these, the runs added for the analysis of the shells (methods run: r²SCAN+U) used 2.1 vCPU-hours.", "Of these, the runs added for the analysis of the band edges (methods run: r²SCAN+U) used 3.7 vCPU-hours.", "A calculation may also rest on runs that weren't added for it."]}}